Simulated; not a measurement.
{"formula": "BaGeO3", "space_group": "P2_12_12_1", "property": "point defect", "of": {"defect": "Cl on O's site", "site": ["O", "4a", 0.2443, 0.6156, 0.6757]}, "method": {"name": "HSE06 supercell at one k-point, with the atoms held where r²SCAN left them after a search in PBEsol, and corrected for its size", "program": "VASP 6.6.1, with our DFT code for the band gap and the permittivities, and pydefect 0.10.1 for the correction", "known_error": "Twenty donors' levels were 0.13 eV from measured ones on average, but the eight deeper than 0.1 eV were 0.3 off and the worst 1.2."}, "notes": ["Only the nearest neighbours are listed, so longer bonds may be left out.", "The remaining notes are on the crystal's structure and ground state.", "A real form can lie above another if it is made at high pressure or temperature. DFT can also misrank two forms, as r²SCAN puts rutile above anatase, and hcp Co above bcc.", "The gap in r²SCAN is typically 20 to 30% too narrow, by our tests."], "caution": "Some of these results are doubtful; see the notes after them.", "values": {"host_band_gap_eV": 5.49, "stable_charges": [1, -1], "transition_levels": [{"charges": "+1/-1", "above_valence_band_eV": 3.6, "below_conduction_band_eV": 1.89}]}, "structure": {"cell": {"a": 4.625, "b": 5.735, "c": 12.875}, "sites": [["Ba", "4a", 0.2237, 0.1828, 0.3606], ["Ge", "4a", 0.1742, 0.8074, 0.5762], ["O", "4a", 0.2099, 0.2865, 0.9492], ["O", "4a", 0.2368, 0.1026, 0.5884], ["O", "4a", 0.2443, 0.6156, 0.6757]], "relaxed_in": "r²SCAN", "starting_structure": "a calculated one from the Materials Project"}, "ground_state": {"method": "r²SCAN", "program": "our DFT code", "energy_above_hull_meV_per_atom": 15, "magnetic_order": "none"}, "notes_on_the_results": {"notes": ["Charges from +1 to −1 were calculated, in a supercell of 80 atoms whose images lie 10.9 Å apart. There, at one mean-value k-point, away from Γ, VASP relaxed eleven defect structures with PBEsol, and then, with r²SCAN, the best at each charge that the defect held. A relaxation stops, often at its first step in the second functional, once it is predicted to gain under 4 meV more in the first or 8 meV in the second, and that gain is counted. One that runs out of steps may have up to 50 meV left. The size correction (after Kumagai and Oba) uses a static permittivity of 10.2 to 11.7 by axis. Of three sites it is on the one that is lowest at a charge of +1, by 0.03 and 0.79 eV in PBEsol. Its other charges were started only there, and on another site its levels may differ.", "VASP then ran HSE06 on three of the defect's structures and on the perfect cell, with the atoms held. Those are the states that were stable in r²SCAN or might become so, and the hybrid hasn't tested any other charge. The valence-band top is the perfect cell's highest level, moved by r²SCAN's step from its k-point to the true top, and the gap of 5.5 eV is HSE06's by our DFT code.", "As the Fermi level rises through the gap, the defect's charge goes from +1 to −1. (+1/−1) lies 3.60 eV above the valence-band top and 1.89 eV below the conduction-band bottom. It takes more than one electron at once (negative U), and there the charge 0 lies 0.37 eV higher.", "Counting from the valence-band top, the study from r²SCAN's energies, in the same gap, has (+1/−1) at 3.51 eV.", "At a charge of +1, it has 1 Ge at 2.21 Å and 2 Ba at 2.98 to 3.13 Å, where O had 1 Ge at 1.72 Å and 2 Ba at 2.65 to 2.84 Å, and lies 0.3 Å off the site. At a charge of −1, it has 5 O at 2.75 to 3.30 Å, 3 Ba at 2.95 to 3.00 Å and 1 Ge at 2.96 Å, where O had 1 Ge at 1.72 Å, 3 Ba at 2.65 to 2.99 Å and 1 O at 3.15 Å (of which 1 Ge is now 3.38 Å away), and lies 1.7 Å off the site.", "HSE06 often makes so wide a gap too narrow, by a few tenths of an eV or, in the widest, by over 2 eV, so levels may lie further from one edge or both than is given, and one just inside the true gap may be missed.", "The remaining notes are on the crystal's structure and ground state.", "The crystal lies 15 meV per atom above another structure of this formula, one from OQMD in space group C2/c."]}, "run_times": {"this_property": ["Our DFT code, r²SCAN single point (20 atoms, 24 k-points): 19 s on 4 vCPUs (Intel Xeon 6975P-C).", "Our DFT code, HSE06 single point with band energies (20 atoms, 18 k-points, bands at 2 k-points): 2.7 min on 16 vCPUs (Intel Xeon).", "Our DFT code, r²SCAN single point with band energies (20 atoms, 64 k-points, bands at 4 k-points): 25 s on 4 vCPUs (Intel Xeon 6975P-C).", "Our DFT code, r²SCAN DFPT Γ-point phonons, permittivity and Born charges with their ground state (20 atoms, 24 k-points, further k-points of its own for the field's response): 7.3 min on 4 vCPUs (Intel Xeon Platinum 8259CL).", "pydefect, finite-size charge corrections, 12 runs: 2 to 3 s each on 4 vCPUs, summing to 27 s.", "Its runs, timed or not, include those on the perfect crystal, and the semilocal search for the defect's structures."]}}